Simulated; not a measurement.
{"formula": "V13Mn2", "space_group": "P-1", "property": "relaxed structure and formation energy", "method": {"name": "r²SCAN", "program": "dft", "known_error": "On magnetic metals in our tests, it missed measured formation enthalpies by 0.08 eV per atom and volumes by 2% on average. Its competing phases and elements may have used any of our builds. Put on one zero, their energies agreed within 0.13 meV per atom in nine of ten, but about one magnetic run in fifty ended in another state."}, "notes": ["A learned potential took the relaxation's first steps, and DFT finished it. No distortion of lower symmetry was looked for, except any that an order of spins or orbitals brings, so the crystal may be unstable against one.", "The hull is built from a list of measured and predicted phases of these elements, in the same method. Most of those were relaxed by a learned potential and then loosely by DFT, which in a few left the potential's cell as it was.", "In our tests the cohesive energies of 22 transition metals missed by 0.4 eV per atom on average, and a compound carries its elements' errors in proportion.", "The states at the Fermi level are averaged over about 0.1 eV.", "A label such as V1 counts that element's sites, in the structure's order.", "The formation energy is relative to bcc V and antiferromagnetic δ-Mn (lower in r²SCAN than its usual form).", "Our list of phases has no other structure of this formula, so none was compared."], "caution": "Some of these results are doubtful; see the notes after them.", "structure": {"cell": {"a": 4.898, "b": 6.613, "c": 6.608, "alpha": 66.26, "beta": 81.69, "gamma": 81.45}, "sites": [["V", "1a", 0, 0, 0], ["V", "2i", 0.0646, 0.7275, 0.4033], ["V", "2i", 0.1954, 0.207, 0.1946], ["V", "2i", 0.2675, 0.9377, 0.5982], ["V", "2i", 0.3215, 0.6637, -0.0001], ["V", "2i", 0.4146, 0.4027, 0.3923], ["V", "2i", 0.4617, 0.1397, 0.8002], ["Mn", "2i", 0.1335, 0.4673, 0.799]], "relaxed_in": "r²SCAN", "before_relaxation": {"source": "a calculated one from the Alexandria database", "space_group": "P-1", "cell": {"a": 4.888, "b": 6.651, "c": 6.659, "alpha": 66.31, "beta": 81.2, "gamma": 81.69}, "sites": [["V", "1a", 0, 0, 0], ["V", "2i", 0.0642, 0.728, 0.4021], ["V", "2i", 0.1958, 0.2074, 0.1959], ["V", "2i", 0.2674, 0.9366, 0.5985], ["V", "2i", 0.3214, 0.6636, 0.0003], ["V", "2i", 0.4144, 0.4021, 0.3938], ["V", "2i", 0.4619, 0.1378, 0.8008], ["Mn", "2i", 0.1344, 0.4673, 0.7987]]}}, "values": {"formation_energy_eV_per_atom": -0.046, "energy_above_hull_meV_per_atom": 14, "cohesive_energy_eV_per_atom": 4.52, "band_gap_eV": 0.0, "states_at_fermi_level_per_eV_per_atom": 1.14, "unenhanced_sommerfeld_coefficient_mJ_per_K2_per_mol_of_atoms": 2.69, "density_g_per_cm3": 6.65, "volume_Å3_per_atom": 12.86, "magnetic_order": "ferrimagnetic", "kind_of_order_is_decided_in_this_method": true, "net_moment_μB_per_formula_unit": 2.79, "dimensions_of_bonding": 3, "is_polar": false, "nearest_neighbours_Å": {"V–Mn": 2.47, "V–V": 2.52}, "neighbours": {"V1": "12 V (8 at 2.53 to 2.58 and 4 at 2.94 to 2.97 Å) and 2 Mn at 2.96 Å", "V2": "2 Mn at 2.52 and 2.55 Å and 12 V at 2.54 to 3.03 Å", "V3": "2 Mn at 2.50 and 2.52 Å and 12 V at 2.57 to 3.03 Å", "V4": "13 V (8 at 2.52 to 2.61 and 5 at 2.94 to 2.99 Å) and 1 Mn at 2.98 Å", "V5": "3 Mn (1 at 2.50, 1 at 2.53 and 1 at 3.01 Å) and 11 V at 2.53 to 3.03 Å", "V6": "3 Mn (1 at 2.47, 1 at 2.99 and 1 at 3.00 Å) and 11 V at 2.52 to 2.97 Å", "V7": "1 Mn at 2.50 Å and 13 V at 2.55 to 3.03 Å", "Mn": "13 V (8 at 2.47 to 2.55 and 5 at 2.96 to 3.01 Å) and 1 Mn at 2.95 Å"}, "lowest_mixture_of_other_formulas": [{"formula": "V", "share_of_atoms": 0.733}, {"formula": "VMn", "space_group": "Pm-3m", "share_of_atoms": 0.267, "formation_energy_eV_per_atom": -0.224, "structure_is_from": "the Materials Project"}], "energy_above_that_mixture_meV_per_atom": 14}, "notes_on_the_results": {"notes": ["The relaxed crystal is itself among the listed phases, one from Alexandria.", "DFT often gives a metal weak moments that the real one lacks, so this one's may not be real."]}, "run_times": {"relaxation_and_ground_state": ["The learned potential PET-OMat, first guess at the structure, which DFT may not use (15 atoms): 8 s on 4 vCPUs (AMD EPYC).", "r²SCAN single point, 2 runs (15 atoms, spin-polarised): 3.3 min (60 k-points) and 5.1 min (240 k-points, light settings) on 16 vCPUs (AMD EPYC).", "r²SCAN single point (15 atoms, 216 k-points, spin-polarised, light settings): 4.0 min on 32 vCPUs (AMD EPYC).", "r²SCAN relaxation, 6 runs (15 atoms): from 28 s (200 k-points, 7 steps) to 2.4 min (192 k-points, spin-polarised, 13 steps) on 16 vCPUs (AMD EPYC), summing to 8.8 min.", "r²SCAN single point, 24 runs: from 14 s (15 atoms, 240 k-points, light settings) to 1.7 min (15 atoms, 216 k-points, spin-polarised, light settings) on 16 vCPUs, summing to 19 min.", "r²SCAN single point, with its SCF unconverged (15 atoms, 216 k-points, spin-polarised, light settings): 4.9 min on 16 vCPUs (AMD EPYC).", "r²SCAN relaxation, with its SCF unconverged (15 atoms, 200 k-points, spin-polarised, 7 steps): 42 min on 16 vCPUs (AMD EPYC).", "r²SCAN relaxation (15 atoms, 200 k-points, spin-polarised, 2 steps): 11 min on 32 vCPUs (AMD EPYC).", "r²SCAN single point with band energies, 2 runs (15 atoms, 480 k-points, bands at 292 k-points, spin-polarised): 85 s to 2.4 min each on 16 vCPUs (AMD EPYC).", "Together these used 31 vCPU-hours."]}}